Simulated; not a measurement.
{"formula": "NbCoIrZn", "space_group": "F-43m", "property": "altermagnetism and spin splitting", "method": {"name": "r²SCAN", "program": "dft", "known_error": "Its classing of a given order agreed with a second analysis for all 137 antiferromagnets in our tests, so it is as sure as the calculated order and structure."}, "notes": ["The values leave out spin–orbit coupling.", "The remaining notes are on the crystal's structure and ground state.", "r²SCAN can give a metal moments that are too large, or that the real one lacks, and can choose the wrong order."], "caution": "The crystal's structure or ground state is in some doubt; see the notes after the results.", "values": {"is_altermagnet": false, "largest_spin_moment_within_a_sphere_μB": 1.59}, "structure": {"cell": {"a": 6.098}, "sites": [["Nb", "4a", 0, 0, 0], ["Co", "4c", 0.25, 0.25, 0.25], ["Ir", "4d", 0.75, 0.75, 0.75], ["Zn", "4b", 0.5, 0.5, 0.5]], "relaxed_in": "r²SCAN", "starting_structure": "a calculated one from the Open Quantum Materials Database"}, "ground_state": {"method": "r²SCAN", "program": "dft", "energy_above_hull_meV_per_atom": 0, "magnetic_order": "antiferromagnetic"}, "notes_on_the_results": {"notes": ["In the calculated order, spins are opposed in 2/3 of the Co–Co pairs at 4.31 Å and in none at 6.10 Å. The real crystal's pattern can be another.", "It isn't an altermagnet, since a translation takes one spin's atoms to the other's, which makes the two spins' bands the same at every k-point. None of the orders that were searched is one.", "The remaining notes are on the crystal's structure and ground state.", "In its magnetic order, a distortion strains the crystal by up to 0.4%, which is averaged out in the structure that is given."]}}